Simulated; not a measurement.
{"formula": "Al7BN8", "space_group": "Cm", "property": "a dopant's or impurity's charge states, levels and formation energy", "of": {"defect": "Mn on B's site"}, "series": ["Guests on B's site in Al7BN8 (Cm)", "Mn on B's site in different crystals"], "results": {"r²SCAN": {"method": {"name": "r²SCAN supercell at one k-point, searched from several starting structures in PBEsol, corrected for its size, and set against HSE06's band edges, with the energies of the states that are stable or nearly so from a larger supercell of 240 atoms", "program": "VASP 6.6.1 for the supercells and the alignment of the band edges, and our DFT code for the host's permittivities, gap in HSE06 and competing phases, with our own scripts for the search, the relaxations and the size correction", "known_error": "As it's run here, against 45 measured levels of 3d metals on a site (19 in Si or Ge), this method was 0.21 eV off on average, or 17% of the gap (101% at worst), and mostly too high, where guessing mid-gap is 24% off. Any that it didn't find in the gap (8) count as at its edge. That missed our pass mark, since it often mistook the change from one guest to another. As it's run here, 30 levels of 3d metals were 0.19 eV from measured ones on average, or 22% of their mean depth, and mostly too high. Any that it didn't find in the gap (1) count as at its edge. The tests of the method as it's run here weren't blind: the calculation, and our rules for which values count, were refined after results on those cases had been seen, though nothing was fitted to them. With earlier builds and no larger supercell, a blind test passed our mark on 28 levels of Ti to Cu, nearly all in tetrahedral semiconductors, whose depths were 0.18 eV from measured ones on average (21% of the mean depth), though both in gaps of over 3.5 eV were 0.8 eV too high. Formation energies were checked only for 8 interstitial 3d metals in Si, and were 0.43 eV (16%) from measured ones on average, and mostly too low.", "formation_energies": "They are VASP's, all lowered by 0.05 eV, which is our DFT code's difference from it on single points at a charge of −1, each with its own elements. That is because VASP's PAW files here are lighter."}, "values": {"host_band_gap_in_HSE06_eV": 5.08, "stable_charges": [2, 1, 0, -1], "transition_levels": [{"charges": "+2/+1", "above_valence_band_eV": 0.87, "below_conduction_band_eV": 4.22}, {"charges": "+1/0", "above_valence_band_eV": 1.39, "below_conduction_band_eV": 3.7}, {"charges": "0/-1", "above_valence_band_eV": 2.3, "below_conduction_band_eV": 2.78}], "formation_energy_with_fermi_level_at_valence_band_top_eV": {"+2": -3.44, "+1": -2.57, "0": -1.18, "-1": 1.12, "-2": 6.52, "-3": 11.86}, "formation_energy_with_fermi_level_in_mid_gap_eV": -1.42, "growth_for_these_energies": {"favours_the_defect": "most", "chemical_potentials_from_elements_at_0_K_eV": {"Mn": -0.43, "B": -1.72}, "in_equilibrium_with": ["the phases into which the crystal would decompose, in its place", "N₂ gas at 1000 K and 1 bar", "solid Mn₃N₂ from the Materials Project", "solid BN from the Materials Project"]}, "unpaired_electrons": {"+2": 2, "+1": 3, "0": 4, "-1": 5}, "capture_of_a_carrier": {"charge_before": 0, "captures": "electron", "zero_phonon_line_eV": 2.78, "relaxation_energy_eV": 0.76, "mean_phonon_energy_meV": 85, "huang_rhys_factor": 8.9, "classical_barrier_to_nonradiative_capture_eV": 1.35, "emission_peak_if_radiative_eV": 2.02, "emission_width_at_300_K_eV": 0.62}}, "bader_charges": {"method": "Bader's partition of r²SCAN's density in our DFT code, on VASP's structures and spins, in units of e. They are usually much smaller than formal charges.", "by_the_cell's_charge": {"+2": {"guest": 1.7, "atom_that_it_replaces": 2.16, "nearest_neighbours": [{"element": "N", "count": 4, "mean_charge": -1.95, "in_the_perfect_crystal": -2.41}]}, "+1": {"guest": 1.64, "atom_that_it_replaces": 2.16, "nearest_neighbours": [{"element": "N", "count": 4, "mean_charge": -2.12, "in_the_perfect_crystal": -2.41}]}, "0": {"guest": 1.51, "atom_that_it_replaces": 2.16, "nearest_neighbours": [{"element": "N", "count": 4, "mean_charge": -2.27, "in_the_perfect_crystal": -2.41}]}, "−1": {"guest": 1.3, "atom_that_it_replaces": 2.16, "nearest_neighbours": [{"element": "N", "count": 4, "mean_charge": -2.39, "in_the_perfect_crystal": -2.41}]}}}, "second_code": {"method": "Our DFT code repeated the stable states in r²SCAN as single points on VASP's structures and spins, with its own PAW files and its own energies of the elements. It then searched each for a lower electronic state, with the spin free and the atoms held. The structures, the band edges, any change in a larger supercell and any hydrogen-like estimate are taken from the first calculation, so those aren't checked.", "levels_above_valence_band": {"(+2/+1)": {"VASP_eV": 0.87, "dft_eV": 0.91, "difference_as_percent_of_the_gap": 0.8}, "(+1/0)": {"VASP_eV": 1.39, "dft_eV": 1.42, "difference_as_percent_of_the_gap": 0.6}, "(0/−1)": {"VASP_eV": 2.3, "dft_eV": 2.33, "difference_as_percent_of_the_gap": 0.4}}, "formation_energy_from_the_elements_in_mid_gap": {"VASP_eV": -0.08, "dft_eV": -0.13}, "search_by_charge": {"+2": "It found no state more than 0.05 eV lower.", "+1": "It found no state more than 0.05 eV lower.", "0": "It found no state more than 0.05 eV lower.", "−1": "It found no state more than 0.05 eV lower."}}}, "HSE06": {"method": {"name": "HSE06 supercell at one k-point, with the atoms relaxed from where r²SCAN left them after a search in PBEsol, and also from where the other hybrid did, and corrected for its size, with r²SCAN's changes of energy in a larger supercell of 240 atoms", "program": "Our DFT code, after the semilocal runs in VASP 6.6.1, with our own scripts for the search, the relaxations and the size correction", "known_error": "As it's run here, against 45 measured levels of 3d metals on a site (19 in Si or Ge), this method was 0.18 eV off on average, or 16% of the gap (101% at worst), where guessing mid-gap is 24% off. Any that it didn't find in the gap (7) count as at its edge. That missed our pass mark, since it often mistook the change from one guest to another. As it's run here, 30 levels of 3d metals were 0.18 eV from measured ones on average, or 21% of their mean depth. Any that it didn't find in the gap (5) count as at its edge. The tests of the method as it's run here weren't blind: the calculation, and our rules for which values count, were refined after results on those cases had been seen, though nothing was fitted to them."}, "values": {"host_band_gap_eV": 5.04, "stable_charges": [2, 1, 0, -1], "transition_levels": [{"charges": "+2/+1", "above_valence_band_eV": 0.36, "below_conduction_band_eV": 4.68}, {"charges": "+1/0", "above_valence_band_eV": 0.84, "below_conduction_band_eV": 4.2}, {"charges": "0/-1", "above_valence_band_eV": 1.86, "below_conduction_band_eV": 3.19}], "capture_of_a_carrier": {"charge_before": 0, "captures": "electron", "zero_phonon_line_eV": 3.19, "relaxation_energy_eV": 0.88, "mean_phonon_energy_meV": 86, "huang_rhys_factor": 10.2, "classical_barrier_to_nonradiative_capture_eV": 1.51, "emission_peak_if_radiative_eV": 2.31, "emission_width_at_300_K_eV": 0.67}}}, "DD-RSH-CAM": {"method": {"name": "DD-RSH-CAM supercell at one k-point, with the atoms relaxed from where r²SCAN left them after a search in PBEsol, and corrected for its size, with r²SCAN's changes of energy in a larger supercell of 240 atoms", "program": "Our DFT code, after the semilocal runs in VASP 6.6.1, with our own scripts for the search, the relaxations and the size correction", "known_error": "As it's run here, against 42 measured levels of 3d metals on a site (19 in Si or Ge), this method was 0.23 eV off on average, or 19% of the gap (89% at worst), where guessing mid-gap is 24% off. Any that it didn't find in the gap (7) count as at its edge. That missed our pass mark, since it often mistook the change from one guest to another. It gave no value for 3 more. As it's run here, 27 levels of 3d metals were 0.44 eV from measured ones on average, or 51% of their mean depth. We count that as a miss. Any that it didn't find in the gap (7) count as at its edge. It gave no value for 3 more, which may be the harder ones. The tests of the method as it's run here weren't blind: the calculation, and our rules for which values count, were refined after results on those cases had been seen, though nothing was fitted to them."}, "values": {"host_band_gap_eV": 5.89, "stable_charges": [2, 1, 0, -1, -3], "further_charges_may_be_stable": true, "transition_levels": [{"charges": "+2/+1", "above_valence_band_eV": 0.25, "below_conduction_band_eV": 5.65}, {"charges": "+1/0", "above_valence_band_eV": 0.81, "below_conduction_band_eV": 5.08}, {"charges": "0/-1", "above_valence_band_eV": 1.91, "below_conduction_band_eV": 3.99}, {"charges": "-1/-3", "above_valence_band_eV": 5.81, "below_conduction_band_eV": 0.08}], "capture_of_a_carrier": {"charge_before": 0, "captures": "electron", "zero_phonon_line_eV": 3.99, "relaxation_energy_eV": 0.86, "mean_phonon_energy_meV": 87, "huang_rhys_factor": 9.9, "classical_barrier_to_nonradiative_capture_eV": 2.85, "emission_peak_if_radiative_eV": 3.13, "emission_width_at_300_K_eV": 0.67}}}}, "agreement": "The functionals r²SCAN, HSE06 and DD-RSH-CAM agree that this defect can turn positive (a donor level) or negative (an acceptor level), but not on its charges: in r²SCAN and HSE06 it is stable at a charge of +2, +1, 0 and −1; in DD-RSH-CAM at +2, +1, 0, −1 and −3. A level counts here however deep it is, and needn't dope the crystal. Further charges may be stable in DD-RSH-CAM. Of the levels that can be compared, (+2/+1) differs most: r²SCAN, HSE06 and DD-RSH-CAM put it 17%, 7% and 4% of the way up their gaps, and differ by 13% of the gap. These results aren't independent: the hybrids start from r²SCAN's structures and spins, or from each other's, and try no other charge, and r²SCAN takes HSE06's band edges.", "formation_energy_from_the_elements_in_mid_gap": {"about": "The guest comes from its element at 0 K, and any atom that it replaces returns to its own, so no compound limits their chemical potentials. The Fermi level is in the middle of HSE06's gap, and each method has its own lowest charge there. The elements have r²SCAN's structures and magnetic orders in each method, but for weak moments and moves worth under 0.05 eV, and any change that r²SCAN found in a larger supercell is added in each. Unless it's noted otherwise, the r²SCAN and rev-vdW-DF2 values are VASP's, shifted by our DFT code's difference from it on single points in r²SCAN. The HSE06 value comes from the same code and supercells as its levels, with no dispersion forces. The rev-vdW-DF2 value comes from single points in VASP on r²SCAN's structures and spins, at each charge within 0.5 eV of the lowest in r²SCAN. HSE06's and rev-vdW-DF2's formation energies haven't been checked against measurements. HSE06's value rests on elemental Mn, and a hybrid is poorly suited to a magnetic metal.", "r²SCAN": {"program": "VASP, shifted towards our DFT code", "charge": -1, "energy_eV": -0.13}, "HSE06": {"program": "our DFT code", "charge": -1, "energy_eV": -0.78, "by_charge_with_fermi_level_at_valence_band_top_eV": {"+2": -1.31, "+1": -0.95, "0": -0.11, "−1": 1.75}}, "rev-vdW-DF2": {"program": "VASP, shifted towards our DFT code", "charge": -1, "energy_eV": 0.89}, "agreement": {"on_the_sign": "they disagree", "spread_eV": 1.67, "spread_as_percent_of_the_mean_size": 278}}, "explaining_quantities": {"about": "These are for the first supercell, and the charges that came out stable, except those whose energy is only an estimate. Each functional relaxes from the last one's structure, and stops once it's predicted to gain under 8 meV more (16 in r²SCAN, after its first step), so distances may be a few hundredths of an Å off its own minimum, or still the last one's. One k-point can split bonds that should be equal, by as much as 6% for a soft centre in a narrow gap, and so a splitting of that size doesn't show a real distortion. A guest's move off its site may be false too. Orbitals are Kohn–Sham ones at the supercell's one k-point, which misses the band edges, and count from that functional's own valence-band top with no correction for the cell's charge, so they aren't transition levels. The nearest atoms needn't all be bonded.", "host_band_edges_on_r²SCAN's_structure_with_the_mean_potentials_aligned": {"r²SCAN": {"valence_band_top_eV": 0.0, "conduction_band_bottom_eV": 4.35}, "HSE06": {"valence_band_top_eV": -0.65, "conduction_band_bottom_eV": 4.43}}, "host_static_permittivity_in_r²SCAN_principal_values": [8.9, 9.5, 9.6], "r²SCAN": {"moments_and_shares": "within VASP's atomic spheres", "nearest_atoms_of_the_replaced_atom_Å": {"N": [1.63, 1.68, 1.71, 1.71]}, "by_charge": {"+2": {"no_atom_moved_in_this_functional": true, "nearest_atoms_Å": {"N": [1.82, 1.82, 1.83, 1.83]}, "guest_off_its_site_Å": 0.1, "largest_move_of_a_host_atom_Å": 0.16, "the_cell's_moment_μB": 2, "moment_on_the_guest_μB": 1.99, "highest_filled_orbital": {"eV": -0.26, "percent_on_the_guest": 1}, "lowest_empty_orbital": {"eV": 0.99, "percent_on_the_guest": 60}}, "+1": {"no_atom_moved_in_this_functional": true, "nearest_atoms_Å": {"N": [1.87, 1.89, 1.91, 1.93]}, "guest_off_its_site_Å": 0.13, "largest_move_of_a_host_atom_Å": 0.28, "the_cell's_moment_μB": 3, "moment_on_the_guest_μB": 2.83, "highest_filled_orbital": {"eV": 0.51, "percent_on_the_guest": 53}, "lowest_empty_orbital": {"eV": 1.15, "percent_on_the_guest": 62}}, "0": {"nearest_atoms_Å": {"N": [1.93, 2.01, 2.02, 2.02]}, "guest_off_its_site_Å": 0.12, "largest_move_of_a_host_atom_Å": 0.36, "the_cell's_moment_μB": 4, "moment_on_the_guest_μB": 3.63, "highest_filled_orbital": {"eV": 0.82, "percent_on_the_guest": 57}, "lowest_empty_orbital": {"eV": 1.58, "percent_on_the_guest": 62}}, "-1": {"nearest_atoms_Å": {"N": [2.07, 2.09, 2.1, 2.1]}, "guest_off_its_site_Å": 0.09, "largest_move_of_a_host_atom_Å": 0.42, "the_cell's_moment_μB": 5, "moment_on_the_guest_μB": 4.31, "highest_filled_orbital": {"eV": 1.58, "percent_on_the_guest": 64}, "lowest_empty_orbital": {"eV": 4.88, "percent_on_the_guest": 74}}}}, "HSE06": {"moments_and_shares": "Hirshfeld's and Voronoi's, in our DFT code", "nearest_atoms_of_the_replaced_atom_Å": {"N": [1.63, 1.68, 1.71, 1.71]}, "by_charge": {"+2": {"nearest_atoms_Å": {"N": [1.8, 1.8, 1.81, 1.81]}, "guest_off_its_site_Å": 0.09, "largest_move_of_a_host_atom_Å": 0.14, "the_cell's_moment_μB": 2, "moment_on_the_guest_μB": 2.08, "highest_filled_orbital": {"eV": -0.27, "percent_on_the_guest": 0}, "lowest_empty_orbital": {"eV": 1.91, "percent_on_the_guest": 44}}, "+1": {"nearest_atoms_Å": {"N": [1.88, 1.88, 1.9, 1.93]}, "guest_off_its_site_Å": 0.13, "largest_move_of_a_host_atom_Å": 0.29, "the_cell's_moment_μB": 3, "moment_on_the_guest_μB": 2.95, "highest_filled_orbital": {"eV": 0.1, "percent_on_the_guest": 25}, "lowest_empty_orbital": {"eV": 1.94, "percent_on_the_guest": 45}}, "0": {"nearest_atoms_Å": {"N": [1.92, 2.01, 2.02, 2.02]}, "guest_off_its_site_Å": 0.12, "largest_move_of_a_host_atom_Å": 0.36, "the_cell's_moment_μB": 4, "moment_on_the_guest_μB": 3.67, "highest_filled_orbital": {"eV": 0.41, "percent_on_the_guest": 28}, "lowest_empty_orbital": {"eV": 2.53, "percent_on_the_guest": 49}}, "-1": {"nearest_atoms_Å": {"N": [2.08, 2.09, 2.11, 2.11]}, "guest_off_its_site_Å": 0.09, "largest_move_of_a_host_atom_Å": 0.44, "the_cell's_moment_μB": 5, "moment_on_the_guest_μB": 4.39, "highest_filled_orbital": {"eV": 1.16, "percent_on_the_guest": 38}, "lowest_empty_orbital": {"eV": 5.77, "percent_on_the_guest": 6}}}}, "DD-RSH-CAM": {"moments_and_shares": "Hirshfeld's and Voronoi's, in our DFT code", "nearest_atoms_of_the_replaced_atom_Å": {"N": [1.63, 1.68, 1.71, 1.71]}, "by_charge": {"+2": {"nearest_atoms_Å": {"N": [1.91, 1.91, 1.93, 1.93]}, "guest_off_its_site_Å": 0.12, "largest_move_of_a_host_atom_Å": 0.27, "the_cell's_moment_μB": 2, "moment_on_the_guest_μB": 3.56, "highest_filled_orbital": {"eV": -0.29, "percent_on_the_guest": 0}, "lowest_empty_orbital": {"eV": 1.77, "percent_on_the_guest": 21}}, "+1": {"nearest_atoms_Å": {"N": [1.95, 1.95, 1.95, 1.98]}, "guest_off_its_site_Å": 0.15, "largest_move_of_a_host_atom_Å": 0.35, "the_cell's_moment_μB": 3, "moment_on_the_guest_μB": 3.71, "highest_filled_orbital": {"eV": -0.16, "percent_on_the_guest": 10}, "lowest_empty_orbital": {"eV": 2.19, "percent_on_the_guest": 29}}, "0": {"nearest_atoms_Å": {"N": [1.94, 2.03, 2.05, 2.05]}, "guest_off_its_site_Å": 0.11, "largest_move_of_a_host_atom_Å": 0.38, "the_cell's_moment_μB": 4, "moment_on_the_guest_μB": 3.93, "highest_filled_orbital": {"eV": 0.07, "percent_on_the_guest": 13}, "lowest_empty_orbital": {"eV": 3.2, "percent_on_the_guest": 44}}, "-1": {"nearest_atoms_Å": {"N": [2.11, 2.12, 2.13, 2.13]}, "guest_off_its_site_Å": 0.1, "largest_move_of_a_host_atom_Å": 0.46, "the_cell's_moment_μB": 5, "moment_on_the_guest_μB": 4.53, "highest_filled_orbital": {"eV": 0.73, "percent_on_the_guest": 22}, "lowest_empty_orbital": {"eV": 6.73, "percent_on_the_guest": 1}}, "-3": {"nearest_atoms_Å": {"N": [2.09, 2.1, 2.1, 2.12]}, "guest_off_its_site_Å": 0.11, "largest_move_of_a_host_atom_Å": 0.44, "the_cell's_moment_μB": 5, "moment_on_the_guest_μB": 4.51, "highest_filled_orbital": {"eV": 3.58, "percent_on_the_guest": 0}, "lowest_empty_orbital": {"eV": 6.93, "percent_on_the_guest": 2}}}}}, "structure": {"host": {"relaxed_in": "r²SCAN", "relaxed_by": "our DFT code", "cell": {"a": 9.766, "b": 6.092, "c": 7.183, "beta": 132.7}, "sites": [["Al", "2a", 0, 0, 0], ["Al", "2a", 0.0951, 0, 0.6771], ["Al", "2a", 0.5158, 0, 0.004], ["Al", "4b", 0.2637, 0.2519, 0.5113], ["Al", "4b", 0.3422, 0.2447, 0.1726], ["B", "2a", 0.5887, 0, 0.6741], ["N", "2a", 0.3234, 0, 0.0039], ["N", "2a", 0.4203, 0, 0.671], ["N", "2a", 0.7938, 0, 0.9766], ["N", "2a", 0.9055, 0, 0.6749], ["N", "4b", 0.0727, 0.2707, 0.5221], ["N", "4b", 0.1504, 0.2458, 0.1743]], "starting_structure": "an ordered model of a disordered alloy, made by putting other elements into a structure from the Materials Project or the Crystallography Open Database and relaxing it with the learned potential PET-OMat"}, "defect_in_r²SCAN": {"supercell_vectors_Å": [[9.766, 0.0, 0.005], [4.883, -9.137, 0.003], [-0.018, 0.0, -10.558]], "the_16_nearest_atoms_from_the_guest_by_charge_Å": {"+2": [["N", 0.47, 0.0, 1.75], ["N", -1.82, 0.0, 0.0], ["N", 0.54, -1.52, -0.86], ["N", 0.54, 1.52, -0.86], ["N", 2.95, 0.0, 0.02], ["Al", 2.41, 0.0, 1.79], ["Al", 2.5, -1.55, -0.86], ["Al", 2.5, 1.55, -0.86], ["Al", -2.47, 0.0, 1.82], ["Al", -2.54, 1.59, -0.88], ["Al", -2.54, -1.59, -0.88], ["Al", -0.08, 1.52, -2.72], ["Al", -0.08, -1.53, -2.72], ["Al", -0.07, 3.14, 0.05], ["Al", -0.07, -3.14, 0.05], ["Al", -0.07, 1.62, 2.73]], "+1": [["N", -1.87, 0.0, 0.01], ["N", 0.45, 0.05, 1.83], ["N", 0.52, 1.63, -0.85], ["N", 0.51, -1.63, -0.9], ["N", 2.88, 0.01, 0.03], ["Al", 2.36, 0.02, 1.81], ["Al", 2.43, -1.56, -0.86], ["Al", 2.44, 1.58, -0.85], ["Al", -2.5, 0.02, 1.81], ["Al", -0.1, 1.54, -2.67], ["Al", -0.11, -1.53, -2.69], ["Al", -2.56, -1.57, -0.86], ["Al", -2.56, 1.58, -0.85], ["Al", -0.1, -3.14, 0.05], ["Al", -0.09, -1.58, 2.72], ["Al", -0.09, 3.16, 0.07]], "0": [["N", -1.93, 0.0, 0.0], ["N", 0.48, 0.0, 1.96], ["N", 0.55, -1.7, -0.95], ["N", 0.55, 1.7, -0.95], ["N", 2.86, 0.0, 0.03], ["Al", 2.34, 0.0, 1.83], ["Al", 2.42, -1.57, -0.88], ["Al", 2.42, 1.58, -0.88], ["Al", -2.48, 0.0, 1.8], ["Al", -0.08, -1.55, -2.69], ["Al", -0.08, 1.55, -2.69], ["Al", -2.55, -1.56, -0.85], ["Al", -2.55, 1.57, -0.86], ["Al", -0.07, -3.13, 0.03], ["Al", -0.07, 3.13, 0.03], ["Al", -0.08, -1.59, 2.73]], "-1": [["N", -2.07, 0.0, 0.01], ["N", 0.55, 0.0, 2.01], ["N", 0.63, 1.75, -0.97], ["N", 0.63, -1.75, -0.97], ["N", 2.96, 0.0, 0.04], ["Al", 2.38, 0.0, 1.82], ["Al", 2.47, -1.57, -0.87], ["Al", 2.47, 1.57, -0.87], ["Al", -2.48, 0.0, 1.79], ["Al", -0.04, 1.55, -2.66], ["Al", -0.04, -1.55, -2.66], ["Al", -2.54, 1.55, -0.84], ["Al", -2.54, -1.55, -0.84], ["Al", -0.03, 3.12, 0.03], ["Al", -0.03, -3.12, 0.03], ["Al", -0.04, -1.57, 2.74]]}}}, "notes": {"on all the methods": ["Charges from +4 to −4 were calculated, in a supercell of 96 atoms whose images lie 9.8 Å apart. There, at one mean-value k-point, away from Γ, VASP relaxed 89 defect structures with PBEsol, and then, with r²SCAN, the best at each charge that the defect held. A relaxation stops, often at its first step in the second functional, once it is predicted to gain under 4 meV more in the first or 8 meV in the second (16 after its first step), and that gain is counted. One that runs out of steps may have up to 50 meV left. The size correction (after Kumagai and Oba) uses a static permittivity of 8.9 to 9.6 by axis. Of the structures in PBEsol, 28 began from random distortions, at charges of +2, +1, 0, −1 and −2. Where PBEsol left other forms near the best there, the lowest few were relaxed in r²SCAN too. That stage found no clearly lower state that is counted.", "Only the nearest neighbours are listed, so longer bonds may be left out.", "Every value leaves out spin–orbit coupling, which in r²SCAN hardly changes the host's gap.", "The host was relaxed with its symmetry kept. On a coarser k-mesh that both codes took, VASP's gap with the supercell's PAW files differs from our DFT code's in HSE06 by −0.005 eV (−0.1%), and in DD-RSH-CAM by −0.019 eV (−0.3%).", "DD-RSH-CAM's share of exact exchange comes from the electronic permittivity in r²SCAN, and wasn't made self-consistent. Fitted to the screening in the random-phase approximation on r²SCAN's bands, its inverse range is 1.45 Å⁻¹.", "The search can still miss a lower structure. In 91 settled defects of a random sample, twelve further random starting structures at each charge that they held lowered the least energy at some Fermi level by over 0.1 eV in 11, in r²SCAN's first supercell. The median of those falls was 0.4 eV (17% of the gap), and the largest 1.9 eV. Counting unstable charges too, 27 of 424 states fell by over 0.1 eV. This record's values include no such further random structures.", "To scale any error here, 0.1 eV is 2% of this crystal's gap in HSE06. The tests and other runs of ours that the methods' notes cite mostly used earlier builds of the programs."], "on r²SCAN": ["Its formation energy is below zero at every Fermi level, so either the crystal takes up this defect in bulk, or a competing phase that would limit it isn't listed.", "Aligned by the mean electrostatic potential, HSE06's valence-band top lies 0.65 eV below r²SCAN's, and its conduction-band bottom 0.08 eV above r²SCAN's, whose gap is 4.35 eV with the supercell's settings. Unless it is said below, a deep level stays put while those edges move, so its depth changes by that edge's shift.", "With r²SCAN, VASP also relaxed the states that are stable or nearly so in a larger supercell, of 240 atoms whose images lie 14.4 Å apart, and corrected them likewise. That changed their energies by −0.11 eV at +2, −0.05 eV at +1, −0.06 eV at 0 and −0.13 eV at −1. The results include those changes, while the structures and the relaxation that follows a capture are the first cell's. Any other charge takes the change of the nearest one that was repeated. Counting from the valence-band top, the first cell alone gave (+2/+1) at 0.81 eV; (+1/0) at 1.40 eV; (0/−1) at 2.38 eV. A still larger cell might move the formation energy by up to as much again, either way.", "At a charge of +2, with two unpaired electrons and 91% of the atoms' spin on one Mn, it has 4 N at 1.82 Å, where B had 4 N at 1.63 to 1.71 Å. At a charge of +1, with three unpaired electrons and 93% of the atoms' spin on one Mn, it has 4 N at 1.87 to 1.93 Å, where B had 4 N at 1.63 to 1.71 Å. At a charge of 0, with four unpaired electrons and 94% of the atoms' spin on one Mn, it has 4 N at 1.93 to 2.02 Å, where B had 4 N at 1.63 to 1.71 Å. At a charge of −1, with five unpaired electrons and 95% of the atoms' spin on one Mn, it has 4 N at 2.09 Å, where B had 4 N at 1.63 to 1.71 Å.", "These energies put the crystal 135 meV per atom above its competing phases of other formulas, so it is taken as level with them, which narrows the chemical potentials' range or fixes them.", "At a charge of 0 the defect can capture an electron from the conduction-band bottom, which frees 2.78 eV. The atoms then move, by 1.1 amu^½ Å in mass-weighted distance, and give 0.76 eV to phonons, so the emission peaks at 2.02 eV. Of that relaxation, 0.23 eV is the correction for the cell's size, mostly for the ions' polarisation beyond it. The motion and its forces are only those within the cell. By the forces that set off that motion, the phonons' mean energy is 85 meV, and so the Huang–Rhys factor is 8.9. That makes the band 0.60 eV wide at half its height in the cold, and 0.62 eV at 300 K. The two states' parabolas cross 1.4 eV up, which is the classical barrier to capture without light. Any error in HSE06's gap passes into these energies. Stiff modes rule the phonons' mean energy, so the Huang–Rhys factor is a lower bound. This isn't the light of a transition within Mn's own d or f shells, which wasn't calculated. The electron is taken from its band's edge, though by this method it first traps itself in this crystal, by perhaps 0.32 eV, which would lower the zero-phonon line by as much. In our tests of an earlier version of this method in GaN, emission peaks were 0.15 to 0.9 eV too low, or 4 to 26% of its gap.", "Where Mn has a partly filled d or f shell, its levels are less sure, since r²SCAN misplaces such a shell.", "With the Fermi level at the valence-band top, the formation energy is 17.64 eV at a charge of −4. By these runs that charge is never stable, and in a larger cell the defect may not keep it.", "No formation energy is given at a charge of +4, where the spin that lay lowest in PBEsol had some of its charge in a band, so that the one that was kept may be an excited state.", "N₂ is taken as no richer than at 1000 K and 1 bar, and all else is at 0 K. No growth is in equilibrium with so unstable a crystal. ", "HSE06 often makes so wide a gap too narrow, by a few tenths of an eV or, in the widest, by over 2 eV, so levels may lie further from one edge or both than is given, and one just inside the true gap may be missed. The edges' error also passes into the formation energies of charged states, and of those with a shallow or localised carrier.", "The chemical potentials rest on energies at 0 K in r²SCAN, by our DFT code, of the elements, the host and any competing phases, each relaxed within its symmetry and searched for lower magnetic states in small cells. Those phases were picked from lists of known and predicted crystals by earlier calculations and learned potentials' estimates, so one may have been missed. Unmeasured cells that seem to be only the host with a little of the guest weren't counted."], "on HSE06": ["Our DFT code then relaxed the perfect cell and ten of the defect's structures in HSE06, on the same lattice. The perfect cell's atoms moved by up to 0.01 Å, which gained 0.01 eV, and the defect's structures were given the same moves beforehand. The valence-band top and the gap of 5.04 eV are HSE06's by our DFT code for the crystal's own cell, whose atoms were relaxed likewise, but on a k-mesh and with its symmetry kept. That narrowed the gap by 0.04 eV.", "At each structure's end our DFT code searched for a lower electronic state, with the net spin free. The atoms were held in that search, so it can miss a state that is lower only once they have moved. For the states that count it found none more than 0.03 eV lower.", "At a charge of +4 the defect was also relaxed from the structure and spin that it has in DD-RSH-CAM, which gave the state that counts, whose gain on relaxing is from there.", "With r²SCAN, VASP also relaxed the states that are stable or nearly so in a larger supercell, of 240 atoms whose images lie 14.4 Å apart, and corrected them likewise. That changed their energies by −0.11 eV at +2, −0.05 eV at +1, −0.06 eV at 0 and −0.13 eV at −1. HSE06 wasn't run in that cell, and its energies at those charges are given the same changes. Any other charge takes the change of the nearest one that was repeated.", "As the Fermi level rises through the gap, the defect's charge goes from +2 to +1, then 0, then −1. (+2/+1) lies 0.36 eV above the valence-band top and 4.68 eV below the conduction-band bottom. (+1/0) lies 0.84 eV above the valence-band top and 4.20 eV below the conduction-band bottom. (0/−1) lies 1.86 eV above the valence-band top and 3.19 eV below the conduction-band bottom.", "Counting from the valence-band top, the study from r²SCAN's energies, in HSE06's gap of 5.08 eV on r²SCAN's structure, has (+2/+1) at 0.87 eV; (+1/0) at 1.39 eV; (0/−1) at 2.30 eV.", "At a charge of +2, with two unpaired electrons and 89% of the atoms' spin on one Mn, it has 4 N at 1.81 Å, where B had 4 N at 1.63 to 1.71 Å. At a charge of +1, with three unpaired electrons and 90% of the atoms' spin on one Mn, it has 4 N at 1.88 to 1.93 Å, where B had 4 N at 1.63 to 1.71 Å. At a charge of 0, with four unpaired electrons and 89% of the atoms' spin on one Mn, it has 4 N at 1.92 to 2.02 Å, where B had 4 N at 1.63 to 1.71 Å. At a charge of −1, with five unpaired electrons and 88% of the atoms' spin on one Mn, it has 4 N at 2.08 to 2.11 Å, where B had 4 N at 1.63 to 1.71 Å.", "The defect's own relaxation in HSE06 gained 0.41 eV at +4, 0.01 eV at +2, 0.01 eV at +1, 0.01 eV at 0, 0.01 eV at −1, 0.01 eV at −2, 0.02 eV at −3 and 0.03 eV at −4.", "At a charge of 0 the defect can capture an electron from the conduction-band bottom, which frees 3.19 eV. The atoms then move, by 1.2 amu^½ Å in mass-weighted distance, and give 0.88 eV to phonons, so the emission peaks at 2.31 eV. Of that relaxation, 0.24 eV is the correction for the cell's size, mostly for the ions' polarisation beyond it. The motion and its forces are only those within the cell. By the forces that set off that motion, the phonons' mean energy is 86 meV, and so the Huang–Rhys factor is 10. That makes the band 0.65 eV wide at half its height in the cold, and 0.67 eV at 300 K. The two states' parabolas cross 1.5 eV up, which is the classical barrier to capture without light. Any error in HSE06's gap passes into these energies. Stiff modes rule the phonons' mean energy, so the Huang–Rhys factor is a lower bound. This isn't the light of a transition within Mn's own d or f shells, which wasn't calculated. This hybrid's light, as it's calculated here, wasn't checked against measurement.", "Where Mn has a partly filled d or f shell, its levels are less sure, since its starting structures and spins come from semilocal functionals, and a hybrid too can misplace such a shell.", "HSE06 often makes so wide a gap too narrow, by a few tenths of an eV or, in the widest, by over 2 eV, so levels may lie further from one edge or both than is given, and one just inside the true gap may be missed."], "on DD-RSH-CAM": ["Our DFT code then relaxed the perfect cell and nine of the defect's structures in DD-RSH-CAM, on the same lattice. The perfect cell's atoms hardly moved. The valence-band top and the gap of 5.89 eV are DD-RSH-CAM's by our DFT code for the crystal's own cell, whose atoms were relaxed likewise, but on a k-mesh and with its symmetry kept. That hardly changed the gap. DD-RSH-CAM's share of exact exchange falls from 100% at short range to 23% at long range, which is the inverse of the crystal's electronic permittivity, and is half way between at 0.3 Å.", "At each structure's end our DFT code searched for a lower electronic state, with the net spin free. The atoms were held in that search, so it can miss a state that is lower only once they have moved. At a charge of +4 the state that counts is that search's, with two unpaired electrons, and lies 2.95 eV below the state with no net spin from which the search began, which is part of its gain on relaxing.", "With r²SCAN, VASP also relaxed the states that are stable or nearly so in a larger supercell, of 240 atoms whose images lie 14.4 Å apart, and corrected them likewise. That changed their energies by −0.11 eV at +2, −0.05 eV at +1, −0.06 eV at 0 and −0.13 eV at −1. DD-RSH-CAM wasn't run in that cell, and its energies at those charges are given the same changes. Any other charge takes the change of the nearest one that was repeated.", "As the Fermi level rises through the gap, the defect's charge goes from +2 to +1, then 0, then −1, then −3. (+2/+1) lies 0.25 eV above the valence-band top and 5.65 eV below the conduction-band bottom. (+1/0) lies 0.81 eV above the valence-band top and 5.08 eV below the conduction-band bottom. (0/−1) lies 1.91 eV above the valence-band top and 3.99 eV below the conduction-band bottom. (−1/−3) lies 5.81 eV above the valence-band top and 0.08 eV below the conduction-band bottom. It takes more than one electron at once, but there the charge −2 lies 0.08 eV higher, so near that a negative U isn't shown.", "Counting from the valence-band top, the study from r²SCAN's energies, in HSE06's gap of 5.1 eV, has (+2/+1) at 0.87 eV; (+1/0) at 1.39 eV; (0/−1) at 2.30 eV. That puts (+2/+1) 4.22 eV, (+1/0) 3.70 eV and (0/−1) 2.78 eV below HSE06's conduction-band bottom.", "At a charge of +2, with two unpaired electrons and 69% of the atoms' spin on one Mn, it has 4 N at 1.92 Å, where B had 4 N at 1.63 to 1.71 Å. At a charge of +1, with three unpaired electrons and 82% of the atoms' spin on one Mn, it has 4 N at 1.95 to 1.98 Å, where B had 4 N at 1.63 to 1.71 Å. At a charge of 0, with four unpaired electrons and 91% of the atoms' spin on one Mn, it has 4 N at 1.94 to 2.05 Å, where B had 4 N at 1.63 to 1.71 Å. At a charge of −1, with five unpaired electrons and 91% of the atoms' spin on one Mn, it has 4 N at 2.12 Å, where B had 4 N at 1.63 to 1.71 Å. At a charge of −3, with five unpaired electrons and 90% of the atoms' spin on one Mn, it has 4 N at 2.09 to 2.12 Å, where B had 4 N at 1.63 to 1.71 Å.", "The defect's own relaxation in DD-RSH-CAM gained 3.55 eV at +4, 0.14 eV at +2, 0.09 eV at +1, 0.02 eV at 0, 0.03 eV at −1, 0.04 eV at −2, 0.05 eV at −3 and 0.07 eV at −4.", "At a charge of 0 the defect can capture an electron from the conduction-band bottom, which frees 3.99 eV. The atoms then move, by 1.1 amu^½ Å in mass-weighted distance, and give 0.86 eV to phonons, so the emission peaks at 3.13 eV. Of that relaxation, 0.24 eV is the correction for the cell's size, mostly for the ions' polarisation beyond it. The motion and its forces are only those within the cell. By the forces that set off that motion, the phonons' mean energy is 87 meV, and so the Huang–Rhys factor is 9.9. That makes the band 0.64 eV wide at half its height in the cold, and 0.67 eV at 300 K. The two states' parabolas cross 2.8 eV up, which is the classical barrier to capture without light. Any error in DD-RSH-CAM's gap passes into these energies. Stiff modes rule the phonons' mean energy, so the Huang–Rhys factor is a lower bound. This isn't the light of a transition within Mn's own d or f shells, which wasn't calculated. This hybrid's light, as it's calculated here, wasn't checked against measurement.", "Where Mn has a partly filled d or f shell, its levels are less sure, since its starting structures and spins come from semilocal functionals, and a hybrid too can misplace such a shell. That near the valence-band top, and at so high a charge, (+2/+1) may not lie in the gap at all, given the error of the correction for the cell's size. That near the conduction-band bottom, and at so high a charge, (−1/−3) may not lie in the gap at all, given the error of the correction for the cell's size.", "In the study in r²SCAN, the last electron at a charge of −3 is bound hardly more deeply, if at all, than one that traps itself in the perfect crystal, which gains perhaps 0.32 eV with its self-interaction avoided. So it may belong or pass to the host, and that charge may not be stable.", "The search can miss holes that are trapped on separate anions, and the hybrid was given a further start for them only where its notes say so, on one choice of atoms. So a state with several holes may lie lower than any here, by some tenths of an eV or more, which would move or add levels on the valence band's side."]}, "run_times": ["HSE06 single point, with a search for lower states, in our DFT code, 2 runs (96 atoms): 156 to 421 s each on 8 vCPUs (AMD EPYC, Intel Xeon).", "HSE06 relaxation, with a search for lower states, in our DFT code, 11 runs (96 atoms): 151 to 1,910 s each on 8 vCPUs (AMD EPYC, Intel Xeon).", "HSE06 band edges of the host in our DFT code (16 atoms): 18 s on 16 vCPUs (AMD EPYC).", "HSE06 relaxation of the host's own cell in our DFT code (16 atoms): 50 s on 8 vCPUs (AMD EPYC).", "HSE06 band edges of the host in our DFT code (16 atoms): 128 s on 8 vCPUs (Intel Xeon).", "DD-RSH-CAM single point, with a search for lower states, in our DFT code, 2 runs (96 atoms): 243 to 386 s each on 8 vCPUs (AMD EPYC).", "DD-RSH-CAM relaxation, with a search for lower states, in our DFT code, 11 runs (96 atoms): 151 to 4,847 s each on 8 vCPUs (AMD EPYC, Intel Xeon).", "DD-RSH-CAM band edges of the host in our DFT code (16 atoms): 27 s on 16 vCPUs (AMD EPYC).", "DD-RSH-CAM relaxation of the host's own cell in our DFT code (16 atoms): 93 s on 8 vCPUs (AMD EPYC).", "DD-RSH-CAM band edges of the host in our DFT code (16 atoms): 83 s on 8 vCPUs (AMD EPYC).", "HSE06 single point of a reference in our DFT code, 2 runs (12 to 29 atoms): 19 to 1,140 s each on 8 vCPUs (AMD EPYC).", "r²SCAN single point, with a search for lower states, in our DFT code, 5 runs (96 atoms): 30 to 188 s each on 8 vCPUs (AMD EPYC, Intel Xeon).", "r²SCAN single point of a reference in our DFT code, 2 runs (12 to 29 atoms): 3 to 81 s each on 8 vCPUs (AMD EPYC)."]}